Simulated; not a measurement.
{"title": "The residual resistivity of Ti (hcp) with N between the sites, 3.1 for each 100 of all its sites", "composition, at.%": {"Ti": 97.0, "N": 3.0}, "the perfect crystal": "Ti (hcp), P6_3/mmc (194)", "series": ["The residual resistivity of Ti (hcp) with N between the sites", "The residual resistivity of Ti (hcp) with defects, about 3 for each 100 of all the crystal's sites", "The residual resistivity of conductors with N between the sites, about 3 for each 100 of all the crystal's sites"], "method": "The Kubo–Greenwood formula, summed by our own script on the levels and velocities of plane-wave PAW DFT in VASP 6.6.1, in r²SCAN, PBEsol and LDA, all on structures that PBEsol relaxed at 520 eV on 2×2×2 k-points. Each method has one self-consistent run on each cell, on 8 other inequivalent k-points, at 400 eV, with a Gaussian smearing of 0.1 eV and the PBE PAW datasets N and Ti_pv. The runs have no spin, and no moments were tried. A periodic cell conducts perfectly by itself, so each one's conductivity, as a mean over directions, was summed with an added scattering rate η of 0.1 to 0.5 eV (a Lorentzian's half width), and fitted to 1/(ρ + aη) + cη. The result is the cells' mean ρ, and the extrapolation is our own. The atoms are at rest, so it leaves out phonons, as well as grain boundaries, surfaces, spin–orbit coupling and localisation beyond the cell.", "structures found by": "Three supercells of different shapes each had 192 Ti sites. In each, 6 N atoms were put at random, but at least 2.45 Å apart, on images of one place. That place is the lowest that the learned potential PET-MAD found for a lone one, by relaxing it from 4 holes and points between neighbours. Each cell was shaken and relaxed on PET-MAD, and PBEsol then relaxed its atoms and its cell. The disorder is frozen in, and wasn't annealed. We didn't calculate whether the crystal would hold so much, or would hold it in this form, so a real film may instead have other defects, clusters or a second phase.", "our tests": "We compared about 680 of our results with about 3 defects for each 100 sites, in PBEsol, with the dilute limit by another method and program, which they needn't match exactly. In hosts with ample carriers, about 530 defects with no spin gave a median of 0.99 times that limit, with four fifths between 0.78 and 1.22 times, and all between 0.3 and 2.5. Another 70 weak scatterers, whose limit is under 5 µΩ·cm, gave 0.8 to 2.3 times, and 34 that were run with spin 0.2 to 1.9. In semimetals and other hosts with few carriers, 46 gave 0.1 to 3.3 times. That leaves out the cases that we call unresolved and ten whose guests lay in another place, and no larger amount was compared. The functionals share these errors, so their spread is no bound on them.", "lab check": "This method narrowly passed its lab check on crystals. r²SCAN (or PBEsol, for three with moments) was off by a factor of 1.32 on average, where our limit for passing is 1.35, against the measured residual resistivities of 21 crystals with 2 to 26% of vacancies or solutes. It gave 0.6 to 1.3 times the measured value, but 3.5 times for one nitride whose perfect crystal is unstable. It put in the right order all ten pairs that differ only in amount, and whose measured values differ by over 20%. None had interstitials or exchanged atoms, and none was of NiAl, TiN, Ru, Mo, Rh or Ir.", "doubts": ["The perfect crystal should give zero, but gives 4.4 µΩ·cm in r²SCAN, 6.5 µΩ·cm in PBEsol and 6.9 µΩ·cm in LDA, as the fit can take low transitions between a crystal's own bands for scattering. This value may be too high by about as much.", "Some of these results are doubtful; see the notes after them."], "the methods' range, as % of their mean": 7, "each element's rough share of the states at the Fermi level within the atoms' spheres, in r²SCAN, %": {"Ti": 100, "N": 0}, "the first cell": {"vectors, Å": [[11.626, 0.001, 9.237], [-5.815, -10.054, 9.238], [5.809, -10.046, -9.233]], "atoms, Å": [["N", 5.81, -15.07, 11.56], ["N", 11.63, -10.04, -0.01], ["N", 4.36, -12.56, 2.31], ["N", 1.45, -2.51, 2.31], ["N", 10.16, -12.58, 2.32], ["N", 1.45, -12.56, 6.93], ["Ti", 1.45, -15.92, 1.14], ["Ti", 2.91, -16.75, 3.46], ["Ti", 0.0, -13.41, 1.14], ["Ti", 1.43, -14.26, 3.48], ["Ti", 0.0, -13.39, 5.74], ["Ti", 1.45, -14.23, 8.11], ["Ti", -1.48, -10.88, 5.75], ["Ti", 0.01, -11.73, 8.12], ["Ti", -2.91, -8.38, 5.77], ["Ti", -1.46, -9.21, 8.09], ["Ti", 2.9, -18.43, 1.15], ["Ti", 4.35, -19.26, 3.47], ["Ti", 4.35, -15.92, 5.77], ["Ti", 5.81, -16.73, 8.06], ["Ti", 2.92, -13.4, 1.12], ["Ti", 4.36, -14.23, 3.49], ["Ti", 2.88, -13.41, 5.74], ["Ti", 4.37, -14.24, 8.11], ["Ti", 1.42, -10.88, 1.13], ["Ti", 2.92, -11.72, 3.49], ["Ti", 1.43, -10.89, 5.75], ["Ti", 2.89, -11.72, 8.11], ["Ti", 1.45, -10.88, 10.4], ["Ti", 2.91, -11.72, 12.71], ["Ti", -0.01, -8.37, 1.16], ["Ti", 1.45, -9.2, 3.46], ["Ti", 0.0, -8.38, 5.77], ["Ti", 1.45, -9.19, 8.11], ["Ti", -0.01, -8.38, 10.4], ["Ti", 1.45, -9.21, 12.7], ["Ti", -1.46, -5.87, 5.76], ["Ti", 0.0, -6.7, 8.07], ["Ti", 4.36, -15.94, 1.13], ["Ti", 5.81, -16.75, 3.47], ["Ti", 2.9, -13.4, -3.46], ["Ti", 4.35, -14.25, -1.15], ["Ti", 7.27, -15.92, 5.77], ["Ti", 8.72, -16.75, 8.08], ["Ti", 5.81, -13.39, 1.12], ["Ti", 7.26, -14.26, 3.51], ["Ti", 5.81, -13.41, 5.78], ["Ti", 7.28, -14.22, 8.09], ["Ti", 5.81, -13.41, 10.37], ["Ti", 7.25, -14.23, 12.74], ["Ti", 4.34, -10.88, -3.45], ["Ti", 5.81, -11.71, -1.16], ["Ti", 4.35, -10.89, 1.12], ["Ti", 5.8, -11.73, 3.49], ["Ti", 4.38, -10.87, 5.75], ["Ti", 5.81, -11.71, 8.09], ["Ti", 4.36, -10.88, 10.39], ["Ti", 5.81, -11.69, 12.73], ["Ti", 2.9, -8.38, -3.46], ["Ti", 4.36, -9.2, -1.15], ["Ti", 2.91, -8.38, 1.15], ["Ti", 4.36, -9.18, 3.49], ["Ti", 2.89, -8.39, 5.77], ["Ti", 4.36, -9.2, 8.1], ["Ti", 2.9, -8.38, 10.39], ["Ti", 4.35, -9.2, 12.7], ["Ti", 8.72, -18.42, 5.77], ["Ti", 10.17, -19.25, 8.08], ["Ti", 1.45, -5.89, 1.13], ["Ti", 2.9, -6.7, 3.47], ["Ti", 1.45, -5.88, 5.77], ["Ti", 2.9, -6.7, 8.08], ["Ti", 7.26, -15.92, 1.14], ["Ti", 8.71, -16.75, 3.47], ["Ti", 0.0, -3.35, 1.12], ["Ti", 1.45, -4.18, 3.5], ["Ti", 5.8, -13.41, -3.46], ["Ti", 7.26, -14.25, -1.16], ["Ti", 10.17, -15.91, 10.38], ["Ti", -0.01, -16.75, 3.45], ["Ti", 8.71, -13.4, 5.78], ["Ti", 10.17, -14.24, 8.09], ["Ti", 8.74, -13.39, 10.37], ["Ti", -1.47, -14.23, 3.46], ["Ti", 7.26, -10.86, 1.11], ["Ti", 8.72, -11.73, 3.5], ["Ti", 7.26, -10.89, 5.79], ["Ti", 8.71, -11.71, 8.09], ["Ti", 7.26, -10.89, 10.4], ["Ti", 8.72, -11.72, 12.71], ["Ti", 7.27, -10.9, 15.01], ["Ti", -2.89, -11.71, 8.09], ["Ti", 5.79, -8.37, -3.47], ["Ti", 7.26, -9.19, -1.16], ["Ti", 5.81, -8.38, 1.15], ["Ti", 7.26, -9.22, 3.48], ["Ti", 5.81, -8.37, 5.78], ["Ti", 7.26, -9.21, 8.09], ["Ti", 5.82, -8.38, 10.4], ["Ti", 7.27, -9.21, 12.71], ["Ti", 5.81, -8.39, 15.0], ["Ti", -4.36, -9.2, 8.07], ["Ti", 4.37, -5.86, -3.47], ["Ti", 5.81, -6.69, -1.15], ["Ti", 4.36, -5.87, 1.15], ["Ti", 5.82, -6.69, 3.46], ["Ti", 4.35, -5.89, 5.77], ["Ti", 5.82, -6.7, 8.09], ["Ti", 4.35, -5.9, 10.37], ["Ti", 5.81, -6.7, 12.7], ["Ti", 10.17, -15.93, 5.78], ["Ti", 11.62, -16.75, 8.08], ["Ti", -2.9, -13.4, 5.77], ["Ti", 4.35, -4.2, -1.14], ["Ti", 2.89, -3.35, 1.13], ["Ti", 4.38, -4.2, 3.49], ["Ti", 2.91, -3.37, 5.76], ["Ti", 4.36, -4.2, 8.08], ["Ti", 8.72, -13.41, 1.12], ["Ti", 10.17, -14.23, 3.51], ["Ti", 1.45, -0.85, 1.12], ["Ti", 2.9, -1.68, 3.49], ["Ti", 7.26, -10.87, -3.47], ["Ti", 8.69, -11.73, -1.17], ["Ti", -0.01, -18.43, 1.15], ["Ti", 7.27, -9.17, -5.75], ["Ti", 11.64, -13.41, 5.78], ["Ti", 1.44, -14.24, -1.15], ["Ti", 10.2, -10.91, 1.16], ["Ti", 11.62, -11.73, 3.5], ["Ti", 10.17, -10.88, 5.78], ["Ti", 11.61, -11.72, 8.09], ["Ti", 10.16, -10.89, 10.39], ["Ti", -0.02, -11.72, 3.47], ["Ti", 8.72, -8.37, -3.47], ["Ti", 10.18, -9.2, -1.18], ["Ti", 8.69, -8.36, 1.18], ["Ti", 10.16, -9.18, 3.49], ["Ti", 8.71, -8.38, 5.79], ["Ti", 10.17, -9.21, 8.1], ["Ti", 8.72, -8.38, 10.39], ["Ti", -1.45, -9.21, 3.47], ["Ti", 1.45, -15.95, 5.75], ["Ti", 8.71, -6.69, -1.15], ["Ti", 7.26, -5.87, 1.16], ["Ti", 8.7, -6.7, 3.5], ["Ti", 7.25, -5.86, 5.77], ["Ti", 8.72, -6.7, 8.09], ["Ti", 7.27, -5.87, 10.39], ["Ti", 8.72, -6.7, 12.7], ["Ti", 13.07, -15.92, 5.77], ["Ti", 2.9, -16.74, -1.16], ["Ti", 5.79, -3.36, 1.15], ["Ti", 7.27, -4.18, 3.47], ["Ti", 5.81, -3.37, 5.76], ["Ti", 7.28, -4.2, 8.08], ["Ti", 11.61, -13.43, 1.14], ["Ti", 13.1, -14.24, 3.49], ["Ti", -1.45, -10.88, 10.38], ["Ti", 5.81, -1.67, 3.47], ["Ti", 10.17, -10.89, -3.46], ["Ti", 11.64, -11.71, -1.18], ["Ti", 13.08, -10.88, 5.79], ["Ti", 2.88, -11.71, -1.15], ["Ti", 11.63, -8.38, 1.18], ["Ti", 13.09, -9.2, 3.48], ["Ti", 11.62, -8.38, 5.79], ["Ti", 1.45, -9.2, -1.15], ["Ti", 10.18, -5.86, 1.14], ["Ti", 11.63, -6.67, 3.51], ["Ti", 10.16, -5.87, 5.78], ["Ti", 11.62, -6.69, 8.09], ["Ti", 10.17, -5.86, 10.39], ["Ti", 0.0, -6.69, 3.47], ["Ti", 2.89, -13.4, 10.37], ["Ti", 10.18, -4.18, 3.51], ["Ti", 8.71, -3.35, 5.78], ["Ti", 10.17, -4.19, 8.08], ["Ti", 8.71, -3.35, 10.39], ["Ti", -1.47, -4.2, 3.49], ["Ti", 7.28, -0.85, 5.77], ["Ti", 8.75, -1.69, 8.06], ["Ti", 13.09, -10.87, 1.18], ["Ti", 14.54, -11.72, 3.48], ["Ti", 5.81, -18.42, 5.77], ["Ti", 13.07, -9.21, -1.19], ["Ti", 14.55, -8.35, 1.18], ["Ti", 4.36, -9.21, -5.77], ["Ti", 7.26, -15.9, 10.37], ["Ti", 14.55, -6.7, 3.49], ["Ti", 13.09, -5.87, 5.78], ["Ti", 2.92, -6.7, -1.15], ["Ti", 11.62, -3.34, 5.78], ["Ti", 1.45, -4.19, -1.15], ["Ti", 4.35, -10.89, 15.01], ["Ti", 11.62, -1.66, 8.09], ["Ti", 15.96, -10.87, 1.14], ["Ti", 5.82, -11.72, -5.73]]}, "notes_on_the_results": {"doubts": ["In r²SCAN, PBEsol and LDA a higher range of η moves the value by over 20%."]}, "run_times": ["relaxations with the learned potential PET-MAD, and not DFT, 5 runs (57 to 198 atoms): 23 to 35 s each on 4 vCPUs (AMD EPYC, Intel Xeon).", "PBEsol relaxation, in VASP, 8 runs (192 to 198 atoms): 851 to 7,453 s each on 32 vCPUs (AMD EPYC, Intel Xeon).", "r²SCAN single point with optical matrix elements, in VASP, 6 runs (192 to 198 atoms): 3,721 to 9,679 s each on 32 vCPUs (AMD EPYC, Intel Xeon).", "PBEsol single point with optical matrix elements, in VASP, 6 runs (192 to 198 atoms): 2,459 to 6,163 s each on 32 vCPUs (AMD EPYC, Intel Xeon).", "LDA single point with optical matrix elements, in VASP, 6 runs (192 to 198 atoms): 2,189 to 4,738 s each on 32 vCPUs (AMD EPYC)."]}